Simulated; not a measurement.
{"formula": "BeSiAs2", "space_group": "I-42d", "property": "elastic stiffness", "method": {"name": "r²SCAN, from the stresses under strains of about 1% with the atoms relaxed, at 0 K", "program": "dft", "known_error": "In our tests of r²SCAN on semiconductors and insulators without moments, the bulk modulus was typically 6% from the measured one (167 crystals), and the shear modulus 4%, mostly too high (57)."}, "notes": ["The constants are the independent ones, in Voigt's notation, with x along a and y in the plane of a and b.", "The first three moduli are a polycrystal's, as Hill's means of Reuss's and Voigt's bounds, and they give the sound speeds and the Debye temperature. The hydrostatic bulk modulus is a single crystal's, in the limit of zero pressure. The minimum conductivity is Cahill's estimate of what vibrations alone would carry in the same solid fully disordered, at high temperature, and isn't the crystal's.", "An elastically stable crystal can still have unstable vibrations.", "The remaining notes are on the crystal's structure and ground state.", "The gap in r²SCAN is typically 20 to 30% too narrow, by our tests."], "structure": {"cell": {"a": 5.334, "c": 10.645}, "sites": [["Be", "4a", 0, 0, 0], ["Si", "4b", 0, 0, 0.5], ["As", "8d", 0.2331, 0.25, 0.125]], "relaxed_in": "r²SCAN", "starting_structure": "a calculated one from the Materials Project"}, "values": {"bulk_modulus_GPa": 83.8, "shear_modulus_GPa": 63.9, "young_modulus_GPa": 153, "poisson_ratio": 0.2, "elastically_stable": true, "elastic_constants_GPa": {"C11": 147, "C12": 51.6, "C13": 52.2, "C33": 149, "C44": 78.0, "C66": 77.2}, "density_g_per_cm3": 4.1, "hydrostatic_bulk_modulus_GPa": 83.8, "bulk_modulus_bounds_GPa": [83.8, 83.8], "shear_modulus_bounds_GPa": [62.1, 65.8], "universal_anisotropy_index": 0.29, "bulk_over_shear_modulus": 1.31, "young_moduli_along_x_y_z_GPa": [120, 120, 122], "linear_compressibilities_along_x_y_z_per_TPa": [4.02, 4.02, 3.89], "longitudinal_sound_speed_km_per_s": 6.42, "transverse_sound_speed_km_per_s": 3.95, "mean_sound_speed_km_per_s": 4.36, "debye_temperature_K": 487, "minimum_lattice_thermal_conductivity_W_per_m_K": 1.1}, "ground_state": {"method": "r²SCAN", "program": "dft", "energy_above_hull_meV_per_atom": 0, "magnetic_order": "none"}, "run_times": {"this_property": ["r²SCAN relaxation in a fixed cell for the elastic constants, 2 runs (8 atoms, 147 k-points): 10 s (4 steps) and 11 s (5 steps) on 16 vCPUs (AMD EPYC).", "r²SCAN relaxation in a fixed cell for the elastic constants, 2 runs (8 atoms, 147 k-points, 4 steps): 33 to 40 s each on 4 vCPUs (Intel Xeon).", "Together these used 10 vCPU-minutes."]}}